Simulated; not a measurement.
{"formula": "HfTiCoIr", "space_group": "F-43m", "property": "Bader charges", "method": {"name": "r²SCAN, with Bader's analysis of the density", "program": "our DFT code", "known_error": "In our tests on over 100 crystals, our DFT code's and VASP's mean charges of an element differed by 0.01 e in the median, and by about 0.3 e at most, in perchlorates, where our DFT code's match a calculation with all the electrons."}, "notes": ["A Bader charge is not an oxidation state: in a salt it's usually smaller, and in an alloy it also counts how the atoms share the space.", "Our own script averages the atoms' charges, and gives any maximum of the density on a bond between two like atoms of a non-metal or metalloid to those atoms.", "Electrons between the atoms, as in an electride, count as an atom's unless the density has a maximum there.", "The values leave out spin–orbit coupling.", "The remaining notes are on the crystal's structure and ground state.", "r²SCAN puts the magnetic metals Cr, Fe and Co too low in energy beside many of their compounds, so one that has been made can seem unstable, most of all where that element is among its competing phases.", "r²SCAN can give a metal moments that are too large, or that the real one lacks, and can choose the wrong order."], "structure": {"cell": {"a": 6.295}, "sites": [["Hf", "4a", 0, 0, 0], ["Ti", "4b", 0.5, 0.5, 0.5], ["Co", "4c", 0.25, 0.25, 0.25], ["Ir", "4d", 0.75, 0.75, 0.75]], "relaxed_in": "r²SCAN", "starting_structure": "a calculated one from the Alexandria database"}, "values": {"mean_charges_e": {"Hf": 1.62, "Ti": 1.45, "Co": -0.66, "Ir": -2.42}, "mean_basin_volumes_Å3": {"Hf": 12.6, "Ti": 9.8, "Co": 15.2, "Ir": 24.8}}, "ground_state": {"method": "r²SCAN", "program": "our DFT code", "energy_above_hull_meV_per_atom": 30, "magnetic_order": "ferromagnetic"}, "run_times": {"this_property": ["Our DFT code, r²SCAN single point with Bader charges (4 atoms, 3,456 k-points, spin-polarised): 56 s on 4 vCPUs (AMD EPYC)."]}}